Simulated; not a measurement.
{"formula": "PbAl2O5", "space_group": "Cmcm", "property": "relaxed structure and formation energy", "method": {"name": "r²SCAN", "program": "dft", "known_error": "On oxides and halides in our tests, it missed measured formation enthalpies by 0.07 eV per atom and volumes by 1% on average. Its competing phases and elements may have used any of our builds. Put on one zero, their energies agreed within 0.13 meV per atom in nine of ten, but about one magnetic run in fifty ended in another state."}, "notes": ["The values with spin–orbit coupling rest on a further run, with no atom moved. All the others leave it out. In our tests on four compounds of Pb, formation energies lay 0.12 eV per atom below measured enthalpies on average without the coupling, and 0.03 below with it.", "The hull is built from a list of measured and predicted phases of these elements, in the same method. Most of those were relaxed by a learned potential and then loosely by DFT, which in a few left the potential's cell as it was.", "Without spin–orbit coupling, which lowers free atoms of Tl, Pb, Bi and Po, the cohesive energy is too high.", "A label such as O1 counts that element's sites, in the structure's order.", "The formation energy is relative to fcc Pb, fcc Al and O₂ molecules.", "Our list of phases has no other structure of this formula, so none was compared.", "The gap in r²SCAN is typically 20 to 30% too narrow, by our tests."], "values": {"formation_energy_eV_per_atom": -2.308, "energy_above_hull_meV_per_atom": 121, "cohesive_energy_eV_per_atom": 5.33, "band_gap_eV": 2.02, "gap_is_direct": false, "least_direct_gap_eV": 2.3, "density_g_per_cm3": 6.11, "volume_Å3_per_atom": 11.59, "magnetic_order": "none", "formation_energy_with_spin_orbit_eV_per_atom": -2.279, "band_gap_with_spin_orbit_eV": 2.04, "least_direct_gap_with_spin_orbit_eV": 2.32, "dimensions_of_bonding": 3, "is_polar": false, "nearest_neighbours_Å": {"Al–O": 1.83, "Pb–O": 2.06}, "neighbours": {"Pb": "6 O (2 at 2.06, 2 at 2.10 and 2 at 2.36 Å)", "Al": "6 O at 1.83 to 2.24 Å", "O1": "2 Pb at 2.10 Å and 2 Al at 2.24 Å", "O2": "2 Al at 1.83 and 1.87 Å (102° apart) and 1 Pb at 2.06 Å", "O3": "3 Al (2 at 1.88 and 1 at 2.02 Å) and 1 Pb at 2.36 Å"}, "shortest_distances_of_other_pairs_Å": {"Al–Al": 2.87, "Pb–Al": 3.17, "Pb–Pb": 3.62}, "lowest_mixture_of_other_formulas": [{"formula": "Al2O3", "space_group": "R-3c", "share_of_atoms": 0.625, "formation_energy_eV_per_atom": -3.308, "structure_is_from": "the Materials Project"}, {"formula": "PbO2", "space_group": "P4_2/mnm", "share_of_atoms": 0.375, "formation_energy_eV_per_atom": -0.964, "structure_is_from": "the Materials Project"}], "energy_above_that_mixture_meV_per_atom": 121}, "structure": {"cell": {"a": 3.616, "b": 9.73, "c": 10.544}, "sites": [["Pb", "4c", 0, 0.1801, 0.25], ["Al", "8f", 0, 0.1381, 0.5481], ["O", "4c", 0, 0.79, 0.25], ["O", "8f", 0, 0.0397, 0.1037], ["O", "8f", 0, 0.309, 0.0601]], "relaxed_in": "r²SCAN", "before_relaxation": {"source": "a guess, made by putting other elements into a known structure and scaling its cell", "space_group": "Cmcm", "cell": {"a": 3.794, "b": 10.089, "c": 9.935}, "sites": [["Pb", "4c", 0, 0.1822, 0.25], ["Al", "8f", 0, 0.1394, 0.5646], ["O", "4c", 0, 0.7628, 0.25], ["O", "8f", 0, 0.0471, 0.1114], ["O", "8f", 0, 0.2993, 0.0774]]}}, "notes_on_the_results": {"notes": ["DFT reaches this structure both by itself and after a learned potential has taken the relaxation's first steps. No distortion of lower symmetry was looked for, except any that an order of spins or orbitals brings, so the crystal may be unstable against one.", "Through its 6 O, Pb shares edges with 6 Al, and corners with 2 Pb (Pb–O–Pb 119°) and 2 Al. Through its 6 O, Al shares edges with 3 Pb and 3 Al, and corners with 1 Pb and 3 Al (Al–O–Al 144 to 147°).", "No moments survive from a start with parallel spins.", "The band gap is indirect, from a point near k = (0.33, 0.74, 0) to Γ. The least direct gap lies at Γ. Here k is in the reciprocal axes of the conventional cell."]}, "run_times": {"relaxation_and_ground_state": ["The learned potential PET-MAD, first guess at the structure, which DFT may not use (16 atoms): 15 s on 4 vCPUs (Intel Xeon).", "r²SCAN single point, 4 runs (16 atoms): from 6 s (40 k-points) to 14 s (240 k-points) on 4 vCPUs (Intel Xeon), summing to 45 s.", "r²SCAN relaxation (16 atoms, 80 k-points, 6 steps): 8 s on 16 vCPUs (Intel Xeon).", "r²SCAN relaxation (16 atoms, 40 k-points, 8 steps): 25 s on 4 vCPUs (Intel Xeon).", "r²SCAN single point with band energies (16 atoms, 80 k-points, bands at 85 k-points): 9 s on 16 vCPUs (Intel Xeon).", "r²SCAN single point with band energies (16 atoms, 80 k-points, bands at 21 k-points): 11 s on 4 vCPUs (Intel Xeon).", "r²SCAN+SOC single point with band energies (16 atoms, 40 k-points, bands at 12 k-points): 10 s on 16 vCPUs (Intel Xeon).", "Together these used 14 vCPU-minutes."]}}